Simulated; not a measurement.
{"formula": "RbKSeO3", "space_group": "P-3m1", "property": "refractive index and optical absorption", "method": {"name": "r²SCAN by independent particles, moved to HSE06's gap, without excitons, local fields, phonons or spin–orbit coupling", "program": "dft", "known_error": "In our tests on 54 crystals with direct gaps over 1.2 eV, it missed the refractive index measured below the gap by 3% on average, while Abbe numbers were about a quarter too high, and absorption near the edge was often only half the measured."}, "notes": ["Coordinates of k are in the reciprocal axes of the conventional cell.", "The remaining notes are on the crystal's structure and ground state.", "The gap in r²SCAN is typically 20 to 30% too narrow, by our tests."], "structure": {"cell": {"a": 6.185, "c": 7.173}, "sites": [["Rb", "2d", "1/3", "2/3", 0.1508], ["K", "1a", 0, 0, 0], ["K", "1b", 0, 0, 0.5], ["Se", "2d", "1/3", "2/3", 0.6653], ["O", "6i", 0.1902, 0.8098, 0.7661]], "relaxed_in": "r²SCAN", "starting_structure": "a calculated one from the Open Quantum Materials Database"}, "values": {"refractive_index_at_long_wavelengths": 1.65, "electronic_permittivity": 2.72, "refractive_index_at_589_nm": 1.67, "refractive_index_at_589_nm_by_polarisation": {"across c": 1.7, "along c": 1.6}, "birefringence_at_long_wavelengths": 0.092, "birefringence_at_589_nm": 0.1, "abbe_number": 42, "onset_of_direct_absorption_at_1_per_μm_eV": 5.94, "onset_above_band_gap_eV": 0.24, "onset_of_direct_absorption_at_10_per_μm_eV": 5.98, "direct_absorption_at_589_nm_per_μm": 0, "efficiency_of_an_ideal_solar_cell_0.5_μm_thick_by_direct_absorption_percent": 0.0}, "ground_state": {"method": "r²SCAN", "program": "dft", "energy_above_hull_meV_per_atom": 0, "magnetic_order": "none"}, "notes_on_the_results": {"notes": ["Every transition is moved up by 0.95 eV, which makes the least direct gap 5.94 eV, as in HSE06. The band gap in HSE06 is 5.70 eV, and without phonons nothing is absorbed between the two.", "The transition across r²SCAN's least direct gap, at a point near k = (0.32, 0.32, 0), is weak: its Kane energy 2|p|²/m is 0.83 eV, as a mean over polarisations (1.2 across c and 0.00 along c). That is summed over the 2 transitions within about 0.03 eV of the lowest. The first transition at that point whose mean Kane energy is 1 eV or more lies 0.91 eV higher. But absorption is strong just above that gap, so the transition across the least direct gap doesn't describe the edge.", "The polarisations' onsets lie close together: their spread, from where one reaches 1 per μm to where all do, is 0.02 eV.", "Up to 13 eV, the mean ε₂, smoothed by 0.1 eV, has 5 peaks, of which the lowest in energy and the most prominent are 2.1 at 6.4 eV, 2.8 at 7.9 eV, 4.5 at 10.7 eV and 2.7 at 12.4 eV.", "The onsets share the error of HSE06's gap. In our tests on crystals other than halides to which it gave 4 to 6 eV, HSE06 missed 14 measured band gaps by 0.4 eV on average, nearly always too narrow, and 28 edges of absorption by as much, either way.", "The remaining notes are on the crystal's structure and ground state.", "The crystal's relaxation began in space group P-3 with 12 atoms in the primitive cell, and ended within 0.03 Å of the higher symmetry of space group P-3m1."]}, "run_times": {"this_property": ["HSE06 single point with band energies (12 atoms, 3×3×3 k-mesh, bands at 4 k-points): 17 s on 16 vCPUs (Intel Xeon).", "r²SCAN single point with independent-particle optics (12 atoms, 81 k-points, 99 bands, k·p interpolation between the k-points): 56 s on 4 vCPUs (Intel Xeon).", "r²SCAN single point with independent-particle optics (12 atoms, 81 k-points, 1 k-point for the optics, 28 empty bands): 14 s on 4 vCPUs (Intel Xeon).", "Together these used 9.2 vCPU-minutes."]}}